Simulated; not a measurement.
{"formula": "BaCa2In6O12", "space_group": "P-6", "property": "spontaneous polarisation and its reversal", "method": {"name": "the symmetry of the structure as r²SCAN relaxed it, within 0.03 Å", "program": "dft", "known_error": "A shallow polar well can be lost in this method, as that of SbSI, a real ferroelectric, was in our tests."}, "notes": ["The remaining notes are on the crystal's structure and ground state.", "The gap in r²SCAN is typically 20 to 30% too narrow, by our tests."], "values": {"spontaneous_polarisation_μC_per_cm2": 0}, "structure": {"cell": {"a": 9.907, "c": 3.249}, "sites": [["Ba", "1a", 0, 0, 0], ["Ca", "1c", "1/3", "2/3", 0], ["Ca", "1f", "2/3", "1/3", 0.5], ["In", "3j", 0.005, 0.3531, 0], ["In", "3k", 0.3525, 0.3482, 0.5], ["O", "3j", 0.1126, 0.8019, 0], ["O", "3j", 0.5316, 0.3975, 0], ["O", "3k", 0.1304, 0.5285, 0.5], ["O", "3k", 0.2859, 0.1017, 0.5]], "relaxed_in": "r²SCAN", "starting_structure": "a calculated one from the Materials Project"}, "ground_state": {"method": "r²SCAN", "program": "dft", "energy_above_hull_meV_per_atom": 0, "magnetic_order": "none"}, "notes_on_the_results": {"notes": ["The polar starting structure relaxes into one that isn't polar, and so has nothing to reverse.", "The remaining notes are on the crystal's structure and ground state.", "The crystal's relaxation began in space group P3 with 21 atoms in the primitive cell, and ended within 0.03 Å of the higher symmetry of space group P-6."]}}